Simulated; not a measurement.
{"formula": "InP", "space_group": "F-43m", "property": "point defect", "of": {"defect": "La on In's site"}, "method": {"name": "DD-RSH-CAM supercell at one k-point, with the atoms relaxed from where r²SCAN+rVV10 left them after a search in PBEsol, and corrected for its size", "program": "VASP 6.6.1, with our DFT code for the band gap and the permittivities, and pydefect 0.10.1 for the correction", "known_error": "This sort of defect wasn't checked systematically, but donors' levels deeper than 0.1 eV were 0.4 eV from measured ones on average, and anion vacancies' 0.2 eV; those tests had no relaxation in the hybrid. This method failed a later check on impurities of many sorts, though it would have passed without the cases in Ge. It missed 6 of 24 measured levels, and we allowed at most a fifth. With each missed one put at a band edge, it was off by 19% of the gap on average, and a guess of mid-gap by 28%. That leaves out 82 more, which it hadn't settled or hadn't been run for. Of the 17 in hosts other than Ge it missed 3, and was off by 14%, against that guess's 25%."}, "notes": ["Charges from +2 to −4 were calculated, in a supercell of 54 atoms whose images lie 12.5 Å apart. There, at one mean-value k-point, away from Γ, VASP relaxed 27 defect structures with PBEsol, and then, with r²SCAN+rVV10, the best at each charge that the defect held. A relaxation stops, often at its first step in the second functional, once it is predicted to gain under 4 meV more in the first or 8 meV in the second, and that gain is counted. One that runs out of steps may have up to 50 meV left. The size correction (after Kumagai and Oba) uses a static permittivity of 12.5.", "Where La has a partly filled d or f shell, its levels are less sure, since its starting structures and spins come from semilocal functionals, and a hybrid too can misplace such a shell.", "An electron that might trap itself beside it wasn't sought. Only the nearest neighbours are listed, so longer bonds may be left out."], "caution": "The crystal's structure or ground state is in some doubt; see the notes after the results.", "values": {"stable_charges": null, "transition_levels": null}, "structure": {"cell": {"a": 5.886}, "sites": [["In", "4a", 0, 0, 0], ["P", "4c", 0.25, 0.25, 0.25]], "relaxed_in": "r²SCAN+rVV10", "starting_structure": "a measured one from the Crystallography Open Database"}, "ground_state": {"method": "r²SCAN+rVV10", "program": "our DFT code", "energy_above_hull_meV_per_atom": 0, "magnetic_order": "none"}, "notes_on_the_results": {"notes": ["The defect's levels aren't settled, since the search for a trapped hole found only one that has at most a quarter of its orbital on any one atom, and whose depth this method can't give. What follows is what came out all the same, and none of it is settled.", "VASP then relaxed the perfect cell and seven of the defect's structures in DD-RSH-CAM, on the same lattice but without dispersion forces. The perfect cell's atoms hardly moved. The valence-band top is the perfect cell's highest level, moved by r²SCAN's step from its k-point to the true top, and the gap of 1.5 eV is DD-RSH-CAM's by our DFT code. DD-RSH-CAM's share of exact exchange falls from 100% at short range to 10% at long range, which is the inverse of the crystal's electronic permittivity, and is half way between at 0.4 Å.", "As the Fermi level rises through the gap, the defect's charge goes from +1 to 0. (+1/0) lies 0.12 eV above the valence-band top and 1.33 eV below the conduction-band bottom.", "Counting from the valence-band top, the study from r²SCAN+rVV10's energies, in HSE06's gap of 1.4 eV, has no level in the gap.", "At a charge of 0, it has 4 P at 2.75 to 2.81 Å, where In had 4 P at 2.55 Å, and lies 0.3 Å off the site. At a charge of +1, with one unpaired electron and 77% of the atoms' spin on three P and one La, it has 4 P at 2.77 to 2.87 Å, where In had 4 P at 2.55 Å, and lies 0.8 Å off the site.", "In DD-RSH-CAM some of the charge is in a band at a charge of −1, so that state is left out.", "The defect's own relaxation in DD-RSH-CAM gained 0.02 eV at +2, 0.03 eV at +1, 0.03 eV at 0, 0.02 eV at −2, 0.02 eV at −3 and 0.02 eV at −4.", "No functional gave this defect settled charges or levels, so there are none to compare.", "Across a series of dopants on In's site in this crystal, r²SCAN+rVV10, HSE06 and DD-RSH-CAM mostly agree on the trend of the levels that all three give as values. Among 12 dopants, 31 pairs of those levels have the same charges and lie at least 5% of the gap apart in some functional, and all three put 28 of these pairs in the same order. That leaves out any level that one of them doesn't settle, on which they may agree less. On whether a dopant can turn positive, negative, both or neither anywhere in the gap, they agree for 19 of the 21 whose stable charges all three give.", "The remaining notes are on the crystal's structure and ground state.", "At its size, the gap in r²SCAN+rVV10 is typically 20 to 40% too narrow, by our tests, and can be under half the real one."]}, "run_times": {"this_property": ["Our DFT code, r²SCAN DFPT permittivity and Born charges with their ground state (2 atoms, 432 k-points, 2,000-point k-mesh for the density and further k-points of its own for the field's response): 9 s on 4 vCPUs (Intel Xeon).", "Our DFT code, RPA@r²SCAN dielectric matrix at one q-point with its ground state (2 atoms, 2×2×2 k-mesh, 458 empty bands, 150 eV screening cutoff): 2 s on 4 vCPUs (AMD EPYC).", "Our DFT code, DD-RSH-CAM single point (2 atoms, 7×7×7 k-mesh): 8 s on 16 vCPUs (AMD EPYC).", "Our DFT code, DD-RSH-CAM's screened stand-in single point with band energies (2 atoms, 7×7×7 k-mesh, bands at 2 k-points): 17 s on 16 vCPUs (AMD EPYC).", "Our DFT code, r²SCAN single point, 2 runs (2 atoms): 2 s (6×6×6 k-mesh) and 3 s (9×9×9 k-mesh) on 4 vCPUs (Intel Xeon).", "Our DFT code, r²SCAN single point with band energies, 3 runs (2 atoms): from 4 s (7×7×7 k-mesh, bands at 4 k-points) to 7 s (6×6×6 k-mesh, bands at 45 k-points) on 4 vCPUs, summing to 17 s.", "Our DFT code, HSE06 single point with band energies (2 atoms, 7×7×7 k-mesh, bands at 2 k-points): 11 s on 16 vCPUs (AMD EPYC).", "Our DFT code, r²SCAN DFPT Γ-point phonons, permittivity and Born charges with their ground state (2 atoms, 432 k-points, 2,000-point k-mesh for the density and further k-points of its own for the field's response): 14 s on 4 vCPUs (AMD EPYC).", "pydefect, finite-size charge corrections, 42 runs: 1 to 4 s each on 4 vCPUs, summing to 91 s.", "Its runs, timed or not, include those on the perfect crystal, and the semilocal search for the defect's structures."]}}